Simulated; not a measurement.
{"formula": "Na3Bi2USe6", "space_group": "C2/m", "property": "magnetic ground state among collinear orders", "method": {"name": "r²SCAN+rVV10", "program": "dft", "known_error": "On compounds of Ce, Yb and the actinides in our tests, it told rightly whether a magnet has a net moment or is an antiferromagnet in 29 of 41, and gave moments to 30 of 43 that have no magnetic order. Its competing phases and elements may have used any of our builds. Put on one zero, their energies agreed within 0.13 meV per atom in nine of ten, but about one magnetic run in fifty ended in another state."}, "notes": ["The moments are spins alone, and a site's is that within a sphere whose radius is about 0.4 of its atom's shortest bond.", "The values with spin–orbit coupling rest on a further run, with no atom moved and the spins started along c. All the others leave it out. A small change in an actinide's spin doesn't show that the coupling matters little.", "A partly filled 5f shell has several states in r²SCAN, and a calculation can end in one that is up to 0.1 eV per atom above the lowest, with another gap and another ranking of the magnetic orders.", "The moments on uranium are the spins alone, without the orbital moment, which opposes the spin and is usually as large or larger. The real moments on uranium, and their order, may be quite different, or they may vanish.", "The fillings of the 5f orbitals in these states weren't compared, so some of the difference between them may not be a coupling of the spins.", "r²SCAN puts the filled 5f levels of uranium too high and the empty ones too low, so the real gap may be much wider than r²SCAN's.", "With spin–orbit coupling a gap in r²SCAN+rVV10 is usually too narrow, so it needn't be nearer the real one than the gap without."], "caution": "Some of these results are doubtful; see the notes after them.", "structure": {"cell": {"a": 7.306, "b": 12.655, "c": 7.322, "beta": 109.39}, "sites": [["Na", "2a", 0, 0, 0], ["Na", "4g", 0, 0.3296, 0], ["Bi", "4h", 0, 0.1663, 0.5], ["U", "2d", 0, 0.5, 0.5], ["Se", "4i", 0.2471, 0, 0.7425], ["Se", "8j", 0.2469, 0.3331, 0.7407]], "relaxed_in": "r²SCAN+rVV10", "starting_structure": "a calculated one from the Alexandria database"}, "values": {"magnetic_order": "antiferromagnetic", "kind_of_order_is_decided_in_this_method": true, "net_moment_μB_per_formula_unit": 0.0, "site_moments_μB": {"U": [2.69, -2.69]}, "with_spin_orbit": {"sizes_of_spin_moments_μB": {"U": 2.48}}, "without_it_on_the_same_k_points": {"sizes_of_spin_moments_μB": {"U": 2.69}}, "list_of_orders": [{"order": "the ground state's order (spins opposed in 2/3 of the U–U pairs at 7.29 Å and all at 7.34 Å)", "energy_meV_per_magnetic_atom": -35}, {"order": "spins opposed in 2/3 of the U–U pairs at 7.29 Å and none at 7.34 Å", "energy_meV_per_magnetic_atom": -35}, {"order": "parallel spins", "energy_meV_per_magnetic_atom": 0}, {"order": "spins opposed in none of the U–U pairs at 7.29 Å and all at 7.34 Å", "energy_meV_per_magnetic_atom": 0.2}]}, "ground_state": {"method": "r²SCAN+rVV10", "program": "dft", "energy_above_hull_meV_per_atom": 17}, "notes_on_the_results": {"notes": ["By their coarse meshes of k-points, the list's energies can be several meV off.", "Spins are opposed in 2/3 of the U–U pairs at 7.31 Å and in all at 7.32 Å. The spins form alternating (1 1 −1) layers, 5.4 Å apart. With its spins parallel, the net moment is 3.00 μB per formula unit, which counts the spin outside the spheres too.", "This is the lowest state found from seven collinear starts. The list's distances and energies, per U, are from rougher runs with fewer k-points, on the structure relaxed from parallel spins. With the two compared states relaxed and with the full k-points, this state lies 36 meV per U below parallel spins. The list leaves out further states, from −2.4 up."]}}